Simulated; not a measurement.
{"what": "The passage of one Ti atom through monolayer 1T-PtS₂ with no defect.", "series": ["Metals through monolayer 1T-PtS₂ with no defect (the metal changes)", "Ti through openings in monolayer 1T-PtS₂ (the opening changes)", "Ti through sheets with no defect (the sheet changes)"], "method": "Plane-wave PAW DFT in our DFT code, with a smooth cutoff about 570 eV, Gaussian smearing of 0.01 eV, a dipole correction and a search for lower electronic states at each minimum and top. Structures, and every value that names no other method, are from r²SCAN+rVV10 on Γ alone, at its own lattice constant. The values of HSE06+rVV10, rev-vdW-DF2, RPBE are single points at those structures, and not their own minima or saddles. HSE06's rVV10 has our DFT code's own fitted damping. RPBE has no dispersion. Each value under energies includes the change that r²SCAN+rVV10 gave on a Γ-centred 3×3 k-mesh. The periodic cell is neutral, with one guest, and the sheet free-standing, with no substrate, metal film or field. Energies are static, with no zero-point or thermal terms, and with collinear spin and no spin–orbit coupling.", "search": "The learned potential PET-MAD-S 1.6 proposed the structures: it dropped the atom on up to ten spots of each face (or of one, where they're alike) and put it at 16 random places in the sheet, all within 2.4 Å of the cell's middle, and relaxed 4 ways through, of which 1 had its minima relaxed in DFT. The minima and tops given here were then relaxed in r²SCAN+rVV10, with every atom free and the cell fixed, the tops by a climbing elastic band. The atom was also dropped on any of the usual sites that those lacked in r²SCAN+rVV10 itself. The path is the lowest over all those hops, which may be joined through copies by symmetry. Hops that looked far lower than the highest weren't climbed. No search was made for a path on which one of the sheet's atoms goes on in the guest's place, so a lower route may exist. Bands were split at their relaxed dips, which then count as stops.", "lab_check": "The barriers are unchecked, as we found no measured one for a metal's passage through a known opening. Against related measurements, mostly on supported sheets or bulk crystals, r²SCAN+rVV10 missed two of our marks. Taking a top under the free atom's energy plus 0.3 eV as passable, it gave 4 of 5 reported outcomes (3 of them inferred with DFT's help), but not the only one that was blocked, Au at bilayer silica. For K on graphene it gave a binding 46% (0.46 eV) stronger, and a height just over 7% lower, than those on graphite, against marks of 25% and 7%. It met our marks on 6 bond lengths in graphene's holes (1.2% off on average; 4 are EXAFS fits of N-doped carbon powders) and on adatoms' sites and magnetism (5 of 6 right, but not Co's site).", "known_errors": "The search can miss a lower path or minimum. A second one, with other random starts and twice the effort, moved 5 of 58 random cases' barriers by over 0.1 eV: one down by 0.4 eV (53%), and four up by 8 to 14%. Another learned potential led DFT to a barrier over 0.1 eV lower in 2 of 27 (by 4 to 5%), and to such a deeper minimum in 1 of 28 (by 7% of its binding). Cells about twice as large moved 10 barriers by 0.05 eV on average (1.5% of their mean, but 45% of the smallest), and their binding energies by up to 7%, though the cases that depend most on the k-mesh weren't among them. In 4 cases VASP, on the same structures, differed by up to 0.02 eV in the barrier (at most 8%) and up to 0.13 eV in the binding energy (29% of that one).", "definitions": "A minimum counts if the guest has pulled none of the sheet's atoms from its place, or else only where no other was found. A landing is the lowest such one that an atom dropped from that side relaxed into, which can lie within the sheet, or at which the proposed paths stopped at over 1.8 Å from the middle on that side, if the way from there has the same top. A barrier is the path's top over that landing, so it leaves out the energy to get away again afterwards. The binding energy is the free atom's and the empty sheet's, less that of the deepest minimum that counts, which needn't lie on the path. A height is over the sheet's middle plane, as that lies about the atom. The solid metal is hcp Ti.", "doubts": ["Some of these results are doubtful; see the notes after them."], "empty_sheet": {"cell": "Pt16S32", "unstrained_lattice_constant_A": 3.524, "faces_are_alike": true, "widest_straight_channel_radius_to_the_nuclei_A": 1.16, "cell_moment_muB": {"r²SCAN+rVV10": 0.0, "HSE06+rVV10": 0.0, "rev-vdW-DF2": 0.0, "RPBE": 0.0}, "highest_filled_and_lowest_empty_level_from_the_upper_vacuum_eV": {"r²SCAN+rVV10": [-6.82, -4.58], "HSE06+rVV10": [-7.11, -4.36]}}, "free_atom_moment_muB": {"r²SCAN+rVV10": 4.0, "HSE06+rVV10": 2.0, "rev-vdW-DF2": 3.47, "RPBE": 3.67}, "outcome": "A trap lies on the path, out of which the atom has to climb about 2.0 eV in r²SCAN+rVV10, more than the barrier from above. In its deepest minimum the guest has taken the site of one Pt, which it has pushed 1.9 Å away. That minimum still counts, as that atom keeps at least half of its bonds.", "energies": {"barrier_from_above_eV": {"r²SCAN+rVV10": 0.4, "HSE06+rVV10": 0.57, "rev-vdW-DF2": 0.33, "RPBE": 0.38}, "binding_energy_eV": {"r²SCAN+rVV10": 6.09, "HSE06+rVV10": 5.65, "rev-vdW-DF2": 6.5, "RPBE": 5.87}, "top_over_the_free_atom_eV": {"r²SCAN+rVV10": -3.79, "HSE06+rVV10": -3.3, "rev-vdW-DF2": -4.28, "RPBE": -3.46}, "top_over_the_deepest_minimum_eV": {"r²SCAN+rVV10": 2.3, "HSE06+rVV10": 2.35, "rev-vdW-DF2": 2.22, "RPBE": 2.41}, "deepest_minimum_over_the_solid_metal_eV": {"r²SCAN+rVV10": -1.21}, "top_over_the_solid_metal_eV": {"r²SCAN+rVV10": 1.09}}, "agreement": {"barrier_from_above": "The 4 functionals span 0.24 eV (60% of r²SCAN+rVV10's value), and agree on the sign.", "binding_energy": "The 4 functionals span 0.85 eV (14% of r²SCAN+rVV10's value), and agree on the sign.", "top_over_the_free_atom": "The 4 functionals span 0.98 eV (26% of r²SCAN+rVV10's value), and agree on the sign."}, "landing_from_above": {"height_A": 1.22, "nearest_neighbours_A": {"S": [2.32, 2.37, 2.37, 2.4], "Pt": [2.59, 2.59, 2.62]}, "guest_hirshfeld_moment_muB": 0.0, "guest_bader_charge_e": 1.71, "sheet_bonds_opened": ["Pt–S from 2.39 to 3.30 Å", "Pt–S from 2.39 to 3.30 Å"], "largest_move_of_a_sheet_atom_A": 0.77, "cell_moment_muB": {"r²SCAN+rVV10": 0.0, "HSE06+rVV10": 0.0, "rev-vdW-DF2": 0.0, "RPBE": 0.0}, "highest_filled_and_lowest_empty_level_from_the_upper_vacuum_eV": {"r²SCAN+rVV10": [-5.49, -4.88], "HSE06+rVV10": [-5.85, -4.66]}}, "deepest_minimum": {"height_A": 0.39, "nearest_neighbours_A": {"S": [2.31, 2.31, 2.37, 2.49], "Pt": [2.42]}, "guest_hirshfeld_moment_muB": 0.0, "guest_bader_charge_e": 1.81, "sheet_bonds_opened": ["Pt–S from 2.39 to 4.15 Å", "Pt–S from 2.39 to 3.28 Å", "Pt–S from 2.39 to 4.15 Å"], "largest_move_of_a_sheet_atom_A": 1.88, "cell_moment_muB": {"r²SCAN+rVV10": 0.0, "HSE06+rVV10": 0.0, "rev-vdW-DF2": 0.0, "RPBE": 0.0}, "highest_filled_and_lowest_empty_level_from_the_upper_vacuum_eV": {"r²SCAN+rVV10": [-5.96, -4.96], "HSE06+rVV10": [-6.29, -4.75]}}, "top_of_the_path": {"height_A": 1.08, "nearest_neighbours_A": {"S": [2.31, 2.32, 2.34, 2.39], "Pt": [2.44, 2.53, 2.76]}, "guest_hirshfeld_moment_muB": 0.0, "guest_bader_charge_e": 1.69, "sheet_bonds_opened": ["Pt–S from 2.39 to 3.60 Å"], "largest_move_of_a_sheet_atom_A": 0.86, "cell_moment_muB": {"r²SCAN+rVV10": 0.0, "HSE06+rVV10": 0.0, "rev-vdW-DF2": 0.0, "RPBE": 0.0}, "highest_filled_and_lowest_empty_level_from_the_upper_vacuum_eV": {"r²SCAN+rVV10": [-5.3, -4.87], "HSE06+rVV10": [-5.47, -4.68]}, "energy_of_bending_the_sheet_alone_eV": 3.9}, "path": {"about": "From above to below, in r²SCAN+rVV10, without the finer mesh. Energies count from the landing from above, and the images' include the smearing's entropy.", "steps": [{"minimum_eV": 0.0, "height_A": 1.22, "nearest_neighbours_A": {"S": [2.32, 2.37, 2.37, 2.4], "Pt": [2.59, 2.59, 2.62]}}, {"hop": "climbed", "top_eV": 0.27, "images_height_A": [1.22, 1.19, 1.13, 1.15, 1.19], "images_eV": [0.0, 0.13, 0.27, 0.15, 0.06], "images_cell_moment_muB": [0, 0, 0, 0, 0]}, {"minimum_eV": 0.06, "height_A": 1.19, "nearest_neighbours_A": {"S": [2.29, 2.39, 2.4, 2.41], "Pt": [2.43, 2.54, 2.75]}}, {"hop": "climbed", "top_eV": 0.27, "images_height_A": [1.19, 1.2, 1.08, 0.95, 0.85, 0.39], "images_eV": [0.06, 0.06, 0.27, -0.12, -1.24, -1.77], "images_cell_moment_muB": [0, 0, 0, 0, 0, 0]}, {"minimum_eV": -1.77, "height_A": 0.39, "nearest_neighbours_A": {"S": [2.31, 2.31, 2.37, 2.49], "Pt": [2.42]}}, {"hop": "climbed", "top_eV": -0.44, "images_height_A": [0.39, 0.28, 0.32, 0.38, 0.15], "images_eV": [-1.77, -1.28, -0.91, -0.44, -0.95], "images_cell_moment_muB": [0, 0, 0, 0, 0]}, {"minimum_eV": -0.95, "height_A": 0.15, "nearest_neighbours_A": {"S": [2.29, 2.34, 2.45, 2.49, 2.58], "Pt": [2.52, 2.98]}}, {"hop": "climbed", "top_eV": 0.25, "images_height_A": [0.15, 0.17, -0.04, -0.45, -0.65, -0.63, -0.4], "images_eV": [-0.95, -0.49, 0.25, -0.32, -0.49, -0.67, -1.77], "images_cell_moment_muB": [0, 0, 0, 0, 0, 0, 0]}, {"minimum_eV": -1.77, "height_A": -0.4, "nearest_neighbours_A": {"S": [2.31, 2.31, 2.37, 2.49], "Pt": [2.42]}}, {"hop": "climbed", "top_eV": 0.27, "images_height_A": [-0.39, -0.85, -0.95, -1.08, -1.22, -1.19], "images_eV": [-1.77, -1.23, -0.11, 0.27, 0.01, 0.06], "images_cell_moment_muB": [0, 0, 0, 0, 0, 0]}, {"minimum_eV": 0.06, "height_A": -1.19, "nearest_neighbours_A": {"S": [2.3, 2.39, 2.4, 2.41], "Pt": [2.44, 2.54, 2.75]}}, {"hop": "climbed", "top_eV": 0.27, "images_height_A": [-1.19, -1.15, -1.13, -1.19, -1.22], "images_eV": [0.06, 0.15, 0.27, 0.13, 0.0], "images_cell_moment_muB": [0, 0, 0, 0, 0]}, {"minimum_eV": 0.0, "height_A": -1.22, "nearest_neighbours_A": {"S": [2.32, 2.37, 2.37, 2.4], "Pt": [2.59, 2.59, 2.62]}}], "higher_paths_tops_eV": [0.4]}, "structures": {"about": "Cartesian positions in Å, from r²SCAN+rVV10, of the guest and of 24 of the sheet's atoms about its way.", "cell": [[14.094, 0.0, 0.0], [-7.047, 12.206, 0.0], [0.0, 0.0, 16.0]], "empty": ["Pt -0.88 1.53 0.00", "S 0.88 0.51 1.25", "S -0.88 -0.51 -1.25", "S -0.88 3.56 1.25", "S -2.64 2.54 -1.25", "Pt 2.64 -4.58 0.00", "Pt 0.88 -1.53 0.00", "S 2.64 -2.54 1.25", "S 0.88 -3.56 -1.25", "Pt 2.64 1.53 0.00", "S 4.40 0.51 1.25", "S 2.64 -0.51 -1.25", "Pt 0.88 4.58 0.00", "S 2.64 3.56 1.25", "S 0.88 2.54 -1.25", "Pt 4.40 -1.53 0.00", "S -4.40 -2.54 1.25", "Pt -4.40 1.53 0.00", "S -2.64 0.51 1.25", "S -4.40 -0.51 -1.25", "Pt -0.88 -4.58 0.00", "Pt -2.64 -1.53 0.00", "S -0.88 -2.54 1.25", "S -2.64 -3.56 -1.25"], "landing_from_above": ["Ti -0.89 -0.51 1.44", "Pt -0.74 1.61 -0.04", "S 1.11 0.64 1.23", "S -0.96 -0.56 -0.96", "S -0.78 3.60 1.19", "S -2.60 2.45 -1.10", "Pt 2.64 -4.56 0.01", "Pt 1.02 -1.45 -0.04", "S 2.72 -2.47 1.19", "S 0.82 -3.48 -1.11", "Pt 2.78 1.61 -0.24", "S 4.46 0.55 1.10", "S 2.92 -0.37 -1.55", "Pt 0.92 4.59 -0.12", "S 2.70 3.59 1.10", "S 1.14 2.71 -1.55", "Pt 4.43 -1.50 -0.12", "S -4.66 -2.69 1.38", "Pt -4.40 1.49 0.13", "S -3.13 0.18 1.74", "S -4.42 -0.54 -1.16", "Pt -0.91 -4.56 0.13", "Pt -2.90 -1.67 0.23", "S -1.41 -2.81 1.74", "S -2.67 -3.56 -1.16"], "deepest_minimum": ["Ti -0.88 1.13 0.41", "Pt -0.88 2.14 -1.78", "S 1.06 0.47 1.48", "S -0.88 -0.58 -1.24", "S -0.88 3.49 1.21", "S -3.05 2.70 -1.54", "Pt 2.64 -4.59 0.06", "Pt 0.89 -1.53 0.11", "S 2.67 -2.57 1.34", "S 0.88 -3.52 -1.15", "Pt 2.68 1.51 0.01", "S 4.41 0.48 1.32", "S 2.64 -0.55 -1.18", "Pt 0.91 4.54 -0.04", "S 2.65 3.55 1.24", "S 1.29 2.70 -1.54", "Pt 4.41 -1.55 0.07", "S -4.43 -2.57 1.34", "Pt -4.44 1.51 0.01", "S -2.82 0.47 1.48", "S -4.41 -0.55 -1.18", "Pt -0.88 -4.58 0.07", "Pt -2.65 -1.53 0.11", "S -0.88 -2.56 1.36", "S -2.64 -3.52 -1.15"], "top_of_the_path": ["Ti -0.51 -0.52 1.21", "Pt -0.83 1.80 0.24", "S 0.95 1.19 1.77", "S -0.89 -0.52 -1.07", "S -0.89 3.88 1.42", "S -2.55 2.53 -1.18", "Pt 2.66 -4.65 -0.13", "Pt 0.95 -1.79 -0.26", "S 2.62 -2.65 1.13", "S 0.90 -3.92 -1.57", "Pt 2.65 1.60 0.14", "S 4.44 0.50 1.27", "S 2.55 -0.43 -1.13", "Pt 0.89 4.65 0.04", "S 2.71 3.70 1.28", "S 0.91 2.62 -1.15", "Pt 4.37 -1.51 -0.03", "S -4.53 -2.61 1.30", "Pt -4.36 1.49 0.01", "S -2.68 0.44 1.48", "S -4.38 -0.56 -1.22", "Pt -0.87 -4.67 -0.14", "Pt -2.75 -1.65 0.06", "S -1.06 -2.78 1.39", "S -2.66 -3.60 -1.33"]}, "notes_on_the_results": {"doubts": ["The finer k-mesh moved r²SCAN+rVV10's barrier from 0.27 to 0.40 eV, so it probably depends on the cell's size too."]}, "run_times": ["relaxation with r²SCAN+rVV10 in our DFT code (3 atoms): 8 s on 8 vCPUs (AMD EPYC).", "starting structures, relaxed by the learned potential PET-MAD-S 1.6 (48 atoms): 29 s on 4 vCPUs (AMD EPYC).", "r²SCAN+rVV10 relaxations in our DFT code, with searches for lower electronic states, 17 runs (48 to 49 atoms): 41 to 1,150 s each on 16 vCPUs (AMD EPYC, Intel Xeon).", "a search for resting places and paths, by the learned potential PET-MAD-S 1.6 (49 atoms): 906 s on 8 vCPUs (AMD EPYC).", "r²SCAN+rVV10 climbing elastic band in our DFT code, with a search for lower electronic states at its top, 10 runs (49 atoms): 201 to 2,184 s each on 16 vCPUs (AMD EPYC, Intel Xeon).", "single points in our DFT code, with searches for lower electronic states, by r²SCAN+rVV10, rev-vdW-DF2, RPBE, 5 runs (1 to 49 atoms): 194 to 817 s each on 16 vCPUs (AMD EPYC, Intel Xeon).", "HSE06+rVV10 single point in our DFT code, started from r²SCAN+rVV10's, with searches for lower electronic states, 3 runs (1 to 49 atoms): 21 to 41 s each on one H200.", "HSE06+rVV10 single point in our DFT code, started from r²SCAN+rVV10's, with searches for lower electronic states, 2 runs (48 to 49 atoms): 26 to 46 s each on one H100.", "single points in our DFT code, with searches for lower electronic states, by r²SCAN+rVV10 (48 atoms): 260 s on 16 vCPUs (AMD EPYC).", "r²SCAN+rVV10 single points of the free atom in our DFT code, from 2 starts of its spin, with searches for lower electronic states (1 atoms): 139 s on 8 vCPUs (AMD EPYC).", "rev-vdW-DF2 single points of the free atom in our DFT code, from 2 starts of its spin, with searches for lower electronic states (1 atoms): 98 s on 8 vCPUs (AMD EPYC).", "RPBE single points of the free atom in our DFT code, from 2 starts of its spin, with searches for lower electronic states (1 atoms): 67 s on 8 vCPUs (AMD EPYC).", "HSE06+rVV10 single points of the free atom in our DFT code, from 2 starts of its spin, with searches for lower electronic states (1 atoms): 288 s on 8 vCPUs (AMD EPYC).", "r²SCAN+rVV10 relaxation of the solid metal in our DFT code (2 atoms): 13 s on 8 vCPUs (AMD EPYC)."]}